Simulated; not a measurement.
{"formula": "SiO2", "space_group": "P6_322", "property": "surface energy and band edges", "of": {"face": "(2 1 -3 0)", "termination": "O, with Si2O at 0.13 Å, O at 0.29 Å and O at 0.39 Å beneath it as cut"}, "method": {"name": "r²SCAN on a slab, with HSE06 for the band edges that are marked so", "program": "dft", "known_error": "In our tests on ten faces, ionisation energies were on average 0.4 eV off in HSE06 and 0.8 in r²SCAN, and up to 1.1 and 1.7 too low (MgO), and seven faces' affinities 0.3 and 0.4 eV off on average, and up to 0.9 and 1.2; the surface energy is untested."}, "notes": ["The cut parts groups that share a corner in the crystal, and leaves the bridging O on only one of them. Such a face may bond again in a way that wasn't found, and lie much lower.", "The band edges are the crystal's own, and leave out the face's states in the gap.", "The cut breaks 7.0 Si–O (1.61 Å) bonds per nm², for the two new faces together.", "The slab is bare and stoichiometric. A learned potential (PET-OMat) chose its cut and starting positions, from which r²SCAN relaxed it, with its middle held. A reconstruction may have been missed.", "The remaining notes are on the crystal's structure and ground state.", "The gap in r²SCAN is typically 20 to 30% too narrow, by our tests."], "caution": "Some of these results are doubtful; see the notes after them.", "values": {"surface_energy_J_per_m2": 1.51, "ionisation_energy_eV": 9.8, "electron_affinity_eV": 3.62, "ionisation_energy_hse06_eV": 10.68, "electron_affinity_hse06_eV": 3.36, "gap_at_face_eV": 3.71, "filled_surface_states_above_valence_top_eV": 2.06, "empty_surface_states_below_conduction_bottom_eV": 0.41, "tensile_surface_stress_averaged_over_directions_N_per_m": 2.0, "outer_atoms_move_out_from_slab_middle_A": {"O": -0.83}}, "measured": ["Measured on SiO2 (phase not stated): electron affinity 0.9 eV.", "Measured on SiO2 (amorphous): ionisation energy 9.4 eV.", "Measured on SiO2 (amorphous): mean surface energy 0.26 J/m² (296 K, total surface energy, anhydrous, heat of solution).", "Measured on SiO2 (amorphous, fused silica): mean surface energy 0.3 J/m² (approximate, solid-vapour).", "Measured on SiO2 (amorphous): mean surface energy 0.26 J/m² (296 K, total surface energy (enthalpy), heat of solution)."], "structure": {"cell": {"a": 5.035, "c": 8.565}, "sites": [["Si", "4f", "1/3", "2/3", 0.063], ["O", "2c", "1/3", "2/3", 0.25], ["O", "6g", 0.4129, 0, 0]], "relaxed_in": "r²SCAN", "starting_structure": "a calculated one from the Materials Project", "slab": {"atoms": 132, "thickness_A": 18.1, "surface_cell": {"a": 8.57, "b": 13.32, "gamma": 90.0}}}, "ground_state": {"method": "r²SCAN", "program": "dft", "energy_above_hull_meV_per_atom": 13, "magnetic_order": "none"}, "notes_on_the_results": {"notes": ["Relaxing forms new Si–O bonds of 1.60 Å in place of severed ones.", "It moves Si atoms by up to 2.8 Å, so the values are of a face that has rearranged, and may no longer end as it was cut.", "The face's states suggest that broken Si–O bonds are left dangling, and a face that rebonds can have a far lower energy and other band edges.", "The gap at the face isn't converged with thickness: a thinner slab's is at most 2.42 eV.", "The gap is wider than any in our tests, so the band edges may be off by more than in those.", "The surface stress isn't converged with thickness: a thinner slab gives 1.6 N/m.", "The remaining notes are on the crystal's structure and ground state.", "The crystal lies 13 meV per atom above another structure of this formula, a measured one (COD 9005017) in space group P3_221."]}, "run_times": {"this_property": ["The learned potential PET-OMat, first guess at the structure, which DFT may not use (12 atoms): 12 s on 4 vCPUs (AMD EPYC).", "The learned potential PET-OMat, screening and relaxations of candidate slabs, 3 runs (at most 128 atoms): from 1.9 min (1 face) to 16 min (12 faces) on 16 vCPUs (AMD EPYC), summing to 22 min.", "r²SCAN relaxation in a fixed cell, 8 runs (cell with vacuum): from 26 s (48 atoms, 8 k-points, 8 steps) to 2.1 min (132 atoms, 4 k-points, 13 steps) on 16 vCPUs (AMD EPYC), summing to 10 min.", "r²SCAN single point, 10 runs (cell with vacuum): from 14 s (84 atoms, 2 k-points) to 47 s (132 atoms, 6 k-points) on 16 vCPUs (AMD EPYC), summing to 4.0 min.", "r²SCAN single point, 3 runs: from 11 s (12 atoms, 90 k-points) to 15 s (24 atoms, 36 k-points) on 4 vCPUs (AMD EPYC), summing to 39 s.", "r²SCAN single point with band energies, 4 runs (cell with vacuum): from 57 s (72 atoms, 12 k-points, bands at 22 k-points) to 2.0 min (132 atoms, 6 k-points, bands at 14 k-points) on 16 vCPUs (AMD EPYC), summing to 5.6 min.", "r²SCAN single point with band energies (12 atoms, 48 k-points, bands at 1 k-point): 6 s on 4 vCPUs (AMD EPYC).", "HSE06 single point with band energies (12 atoms, 48 k-points, bands at 2 k-points): 14 s on 16 vCPUs (AMD EPYC).", "HSE06 single point, 2 runs (cell with vacuum): 59 s (84 atoms, 2 k-points) and 77 s (72 atoms, 4 k-points) on 16 vCPUs (AMD EPYC).", "Together these used 12 vCPU-hours.", "These runs were for 4 cuts of its faces together."]}}